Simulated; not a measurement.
{"formula": "Ru2Ge3", "space_group": "Pbcn", "property": "quasiparticle band gap", "method": {"name": "G₀W₀ from r²SCAN with the DFT code's correction for the incomplete basis, without phonons or spin–orbit coupling, but for the values that name the coupling", "program": "The DFT code, with the basis correction from", "known_error": "In our tests on 13 compounds of Ru, Pd, Os, Ir or Pt, G₀W₀ from r²SCAN with the basis correction and the self-energy's diagonal alone missed 8 measured band gaps by 0.1 eV on average (by 13% in the median) and by 0.3 at worst, and was too wide in 5 and too narrow in 3. It lay from 0.12 eV below to 0.54 eV above the 5 measured optical gaps, which excitons can lower, and differed from them by 10% in the median. Spin–orbit coupling was included in those tests."}, "notes": ["For the gap with spin–orbit coupling, each band edge is moved as the coupling moves it in r²SCAN."], "values": {"band_gap_eV": 0.69, "gap_type": "direct", "valence_top_at": "Γ", "conduction_bottom_at": "Γ", "least_direct_gap_eV": 0.69, "numerical_error_eV": 0.25, "quasiparticle_weight_at_valence_top": 0.79, "quasiparticle_weight_at_conduction_bottom": 0.74, "gap_between_the_same_states_in_r²SCAN_eV": 0.53, "gap_between_the_same_states_with_bare_exchange_eV": 4.7, "band_gap_with_spin_orbit_eV": 0.69, "least_direct_gap_with_spin_orbit_eV": 0.69}, "measured": ["Measured: band gap 0.52 eV (orthorhombic, resistivity vs temperature).", "Measured: band gap 0.52 eV (low-temperature, thermal gap)."], "structure": {"cell": {"a": 11.462, "b": 9.248, "c": 5.726}, "sites": [["Ru", "4c", 0, 0.0434, 0.25], ["Ru", "4c", 0, 0.5741, 0.25], ["Ru", "8d", 0.2462, 0.1877, 0.2414], ["Ge", "8d", 0.074, 0.2158, 0.9591], ["Ge", "8d", 0.1344, 0.3989, 0.4025], ["Ge", "8d", 0.1749, 0.0666, 0.5878]], "relaxed_in": "r²SCAN", "starting_structure": "a calculated one from the Materials Project"}, "ground_state": {"method": "r²SCAN", "program": "dft", "energy_above_hull_meV_per_atom": 0, "band_gap_eV": 0.53, "magnetic_order": "none"}, "notes_on_the_results": {"notes": ["On 12 k-points, with the screening and the empty bands cut off at 100 eV, G₀W₀'s gap is an unconverged 1.11 eV between the final edge states. Extrapolating the mesh, from 4 and 12 points, changes that by 0.00 eV. The DFT code's own correction for the incomplete basis, taken from two further runs on that finer mesh, one without it and one with it and with the program's own choice of bands and screening cutoff, changes it by −0.42 eV. The numerical error is about ±0.25 eV, mostly from the basis. The basis's share of that error isn't measured for this crystal, but is taken as 40% of the correction, and at least 0.25 eV.", "The compact d levels of Ru converge very slowly with the basis in GW, so where they form a band edge, the gap rests on the DFT code's correction for that basis, and may be off by a few tenths of an eV. Its accuracy isn't established for Ru, where the error may be larger.", "Spin–orbit coupling changes r²SCAN's gap by under 0.02 eV.", "As is usual, this G₀W₀ takes only the self-energy's diagonal, and linearises the quasiparticle equation. The weights Z are from the runs without the basis correction.", "The DFT code gives the quasiparticle levels and their correction for the basis, and our own scripts extrapolate them in k-points and interpolate them onto a denser mesh of k-points."]}, "run_times": {"this_property": ["G₀W₀@r²SCAN quasiparticle energies with their ground state (40 atoms, 4 k-points, 1,674 bands, 100 eV screening cutoff): 44 s on 16 vCPUs (AMD EPYC).", "G₀W₀@r²SCAN quasiparticle energies with their ground state (40 atoms, 12 k-points, 1,674 bands, 100 eV screening cutoff): 88 s on 60 vCPUs (Intel Xeon).", "r²SCAN single point with band energies, 2 runs (40 atoms, 54 k-points): 16 s (bands at 1 k-point) and 17 s (bands at 5 k-points) on 16 vCPUs (AMD EPYC).", "G₀W₀@r²SCAN quasiparticle energies without the basis correction, with their ground state (40 atoms, 12 k-points, 1,674 bands, 100 eV screening cutoff): 5.5 min on 16 vCPUs (Intel Xeon).", "G₀W₀@r²SCAN quasiparticle energies with the basis correction, with their ground state (40 atoms, 12 k-points, 1,162 bands, 100 eV screening cutoff): 5.3 min on 16 vCPUs (Intel Xeon).", "r²SCAN+SOC single point with band energies (40 atoms, 45 k-points, with a search for the band edges over many further k-points): 1.7 min on 16 vCPUs (AMD EPYC).", "Together these used 5.1 vCPU-hours."]}}